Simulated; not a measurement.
{"property": "adsorption energy", "adsorbate": "AlMe2Cl", "adsorbate_name": "chlorodimethylaluminium", "adsorbate_formula": "C2H6AlCl", "surface": "bare Al(111)", "series": ["Adsorption of the methylaluminium chlorides on bare Al(111), changing the number of Cl", "Adsorption of compounds of Al on bare Al(111), changing the ligands", "Adsorption of AlMe2Cl on the close-packed faces of bare metals, changing the metal"], "definition": "The energy of the slab with one adsorbate, less those of the relaxed clean slab and the free adsorbate, so that a negative one means binding. It has no zero-point, thermal or spin–orbit term.", "method": "Plane-wave PAW DFT, with a dipole correction and Gaussian smearing of 0.2 eV, extrapolated to none. r²SCAN+rVV10 relaxed the slabs at a cutoff of 570 eV with a shifted 2×2 mesh, and their energies are single points with a Γ-centred 3×3 mesh. rev-vdW-DF2 and vdW-DF2 each relaxed the lowest structure and its references again, with no search of its own (so a looser form may be lower in it) and with the slab scaled to its own lattice, at 510 eV (570 for vdW-DF2). The free adsorbate is in a box, at Γ with 0.01 eV of smearing, relaxed from a conformer that the learned potential OrbMol chose. The DFT code's cutoffs are the middle of a smooth edge, and its single points have its search for lower electronic states. The slab's runs have no spin.", "slab": "The slab was cut from the bulk crystal, with 4 atomic layers. The lowest 2 are held at the bulk's places. Its cell has 64 Al, and one adsorbate on one side, which is 0.91 per nm².", "search": "The learned potential PET-MAD with D3 and another learned potential proposed poses from 240 starts and 48 further moves. DFT took a few steps in 6 trials, and went on to relax 4. The search was for the whole molecule, and didn't look for its reactions, whose products may lie much lower. Starts were put in contact, so a barrier may lie between the gas and a structure here.", "known_errors": "Against 16 measured energies of NH₃ and small organic molecules on Cu, Ag, Au and Pt, r²SCAN+rVV10 failed our check. It missed them by 0.22 eV on average (31% of their mean), always binding too strongly, and changes between like cases by 0.22 eV (42%). The other methods' errors in the energies were 11% in rev-vdW-DF2, 34% in vdW-DF2 and 55% in RPBE (4 cases). None of those adsorbates had Al or Cl. Against the RPA on its own structures, on Cu, Ru, Mo and TiN, r²SCAN+rVV10 bound molecules more strongly by 0.42 eV on average (44%, in 38 cases), and atoms and radicals by 0.45 eV (12%, in 17). rev-vdW-DF2 did so by 21% and 13%. In 70 random cases, two searches that were at least as thorough as this one differed by over 0.05 eV in five (by up to 1.2 eV, or about 50%), and in a sixth only one of them found a minimum with the molecule whole. So a lower structure is missed in a few per cent or more. In 25 cases, 1.3 to 2 times the area moved the energy by 0.02 eV on average (1%), and 0.19 at most. On ten metallic faces two more held layers moved CO's and O's energies by 0.06 eV on average (2%), and by 0.13 at most.", "notes": ["The energies count from a single molecule, but its vapour can be largely dimers or larger clusters, from which it would bind less strongly."], "adsorption_energy_eV": {"r²SCAN+rVV10": -0.91, "rev-vdW-DF2": -0.92, "vdW-DF2": -0.6}, "agreement": "The 3 functionals agree on the sign. They span 0.32 eV, or 35% of r²SCAN+rVV10's value.", "the_same_from_half_of_[AlMe2Cl]2_eV": {"r²SCAN+rVV10": -0.19, "rev-vdW-DF2": -0.28, "vdW-DF2": -0.07}, "log10_of_the_desorption_rate_per_s": {"about": "Only an estimate, which takes the binding energy for the barrier. Its prefactor of 1e16 per second is assumed, and could be off by two or three powers of ten. Each 0.1 eV of error in the energy is about another, and r²SCAN+rVV10 mostly binds too strongly, so the true rate is probably higher, and may lie outside the range. A reaction may come first.", "150 °C": {"r²SCAN+rVV10": 5, "range_over_the_functionals": [5, 9]}, "300 °C": {"r²SCAN+rVV10": 8, "range_over_the_functionals": [8, 11]}}, "in_r²SCAN+rVV10": {"geometry": {"about": "A bond here is a distance within 0.4 Å of the sum of two covalent radii, or 0.3 Å with H.", "binding": "Its Cl is bonded to 1 Al of the surface.", "bonds_to_the_surface": {"adsorbate Cl (which had bonds to 1 Al) to surface Al": {"ang": [2.43], "bond_index_ICOBI": [0.42]}}, "height_of_its_lowest_Al_over_the_outermost_Al_ang": 2.59, "its_most_changed_bonds_free_and_adsorbed_ang": {"Al–Cl": [[2.112, 2.298]], "Al–C": [[1.937, 1.966], [1.937, 1.966]]}, "largest_move_in_the_slab_but_for_H_ang": {"Al": 0.22}, "shortest_distance_to_its_periodic_images_ang": 6.14}, "parts_of_the_energy_eV": {"straining_the_slab": 0.07, "straining_the_adsorbate": 0.78, "between_its_periodic_images_without_the_slab": -0.01, "joining_the_two_in_those_shapes": -1.75}, "rVV10's_term_within_the_whole_eV": -0.32, "bader_charges_e": {"warning": "Some basins in these runs were ill defined or lay off the nuclei, so these charges are less sure than usual.", "net_on_the_adsorbate's_atoms": -0.38, "at_its_closest_bonds_before_and_after": {"adsorbate Cl (which had bonds to 1 Al)": [-0.85, -0.91], "surface Al": [0.01, 0.52]}}, "dipole_of_the_free_adsorbate_debye": 2.09, "work_function_clean_and_covered_eV": [4.17, 4.28], "structure": {"about": "In Å, from the slab's nearest atom, with z along the outward normal.", "cell_ang": [[11.281, 0.0, 0.0], [-5.641, 9.77, 0.0], [0.0, 0.0, 28.0]], "adsorbate": ["Al 1.93 -1.13 2.36", "C 3.29 0.03 3.18", "H 3.08 0.05 4.26", "H 3.28 1.07 2.83", "H 4.30 -0.36 3.05", "C 1.59 -2.88 3.19", "H 2.42 -3.57 3.05", "H 0.68 -3.37 2.84", "H 1.47 -2.71 4.27", "Cl -0.05 0.03 2.43"], "nearest_atoms_of_the_slab": ["Al 0.00 0.00 0.00", "Al 1.46 -2.46 -0.19", "Al 2.86 -0.04 -0.19", "Al 0.04 -4.90 -0.24", "Al 4.27 2.42 -0.24", "Al 5.67 -0.03 -0.24", "Al 2.86 -4.90 -0.24", "Al 4.28 -2.47 -0.22", "Al -1.38 -2.46 -0.27", "Al 1.44 2.43 -0.27", "Al -1.39 2.44 -0.27", "Al -2.81 -0.02 -0.27"]}}, "as_the_other_functionals_relaxed_it": {"rev-vdW-DF2": {"lattice_longer_by_percent": 1.3, "bond_from_its_Cl_to_Al_ang": 2.44}, "vdW-DF2": {"lattice_longer_by_percent": 2.6, "binding": "Its Cl is bonded to 1 Al of the surface; its Al is bonded to 1 Al of the surface.", "bond_from_its_Cl_to_Al_ang": 2.46}}, "orbital_levels_from_the_vacuum_eV": {"about": "An empty level within 1.2 eV of the vacuum is left out.", "r²SCAN+rVV10": {"free_adsorbate": {"highest_filled": -6.88}}}, "runs_below": "They are those on the slab with its adsorbate, and any that ran out of memory. The references' had like inputs, and are left out with their warnings. The first steps were stopped after six on purpose, which the DFT code can call a failure.", "run_times": ["relaxations with a learned potential, and not DFT (74 atoms): 28 s on one shared H100.", "search for poses with the learned potential PET-MAD-S 1.6.0 and D3 (74 atoms): 737 s on 16 vCPUs (AMD EPYC).", "r²SCAN+rVV10 first steps from several poses in the DFT code, 2 runs (74 atoms): 130 to 565 s each on 8 vCPUs (AMD EPYC).", "r²SCAN+rVV10 relaxation, 4 runs (74 atoms): 25 to 190 s each on 8 vCPUs (AMD EPYC, Intel Xeon).", "r²SCAN+rVV10 single point (74 atoms): 234 s on 8 vCPUs (AMD EPYC).", "rev-vdW-DF2 relaxation (74 atoms): 209 s on 8 vCPUs (AMD EPYC).", "rev-vdW-DF2 single point (74 atoms): 36 s on 8 vCPUs (AMD EPYC).", "vdW-DF2 relaxation (74 atoms): 275 s on 8 vCPUs (AMD EPYC).", "vdW-DF2 single point (74 atoms): 41 s on 8 vCPUs (AMD EPYC).", "run in the DFT code that needed more memory: 62 s on 8 vCPUs (AMD EPYC)."]}